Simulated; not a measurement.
{"series": "Pt at charge 0 in amorphous films", "what_changes": "the film", "about": "These values are gathered from the members' own records, and the series may have further members that aren't given here. A pair of members is compared in the methods that have both. The methods disagree on it if two put it in opposite orders, each by more than any stated margin, and it's otherwise too close to tell if one is within that margin. Signs are counted likewise. A percentage is null where the mean size is within the margin. Agreement between methods doesn't show that they're right.", "quantities": [{"quantity": "the barrier to moving 10 Å from the lowest site, in eV", "methods_and_checks": ["Plane-wave PAW DFT, at Γ, as means over one to four periodic amorphous cells. The cells were quenched by a learned potential, or built by bond switching with an assumed chemistry and annealed by one, and then relaxed by DFT. r²SCAN found the structures. The other methods are single points at its lowest sites and its one or two highest tops, and may themselves prefer others. DD-PBE0 is PBE0 with 1/ε∞ of exact exchange. The guest is one added atom, and a charge is the whole cell's. The barriers missed their check, as singly charged ions' barriers in SiO₂ and As₂Se₃ were about a quarter too low, and most other films and charges are unchecked. Cells scatter by about 20%, and barriers over 2.8 eV are usually too high, as lower chains are missed."], "members": [{"member": "amorphous AlN", "note": "Some have doubts on their state or path.", "r²SCAN": 3.87, "r²SCAN+rVV10": 3.88, "PBEsol": 3.66, "HSE06": 3.81, "DD-PBE0": 3.82}, {"member": "amorphous Al₂O₃", "r²SCAN+rVV10": 3.29, "PBEsol": 3.07, "HSE06": 3.19, "DD-PBE0": 3.19}, {"member": "amorphous Al₂SiO₅", "PBEsol": 2.41, "DD-PBE0": 2.65}, {"member": "amorphous Al₃O₃N", "note": "Some have doubts on their state or path.", "r²SCAN": 2.94, "r²SCAN+rVV10": 2.91, "HSE06": 2.94, "DD-PBE0": 2.98}, {"member": "amorphous As₂Se₃", "note": "Some have doubts on their state or path.", "r²SCAN": 1.6, "PBEsol": 1.38, "HSE06": 1.65, "DD-PBE0": 1.54}, {"member": "amorphous CaMgSi₂O₆", "note": "Some have doubts on their state or path.", "r²SCAN": 2.41, "r²SCAN+rVV10": 2.41, "PBEsol": 2.21}, {"member": "amorphous GeSe", "r²SCAN": 1.69, "r²SCAN+rVV10": 1.7, "PBEsol": 1.41, "HSE06": 1.66, "DD-PBE0": 1.53}, {"member": "amorphous GeSe₂", "note": "Some have doubts on their state or path.", "r²SCAN+rVV10": 1.88, "PBEsol": 1.79, "HSE06": 1.96}, {"member": "amorphous GeS₂", "note": "Some have doubts on their state or path.", "HSE06": 2.24, "DD-PBE0": 2.24}, {"member": "amorphous Ge₂As₃Se₅", "note": "Some have doubts on their state or path.", "r²SCAN": 1.72, "r²SCAN+rVV10": 1.72, "PBEsol": 1.55, "HSE06": 1.87, "DD-PBE0": 1.74}, {"member": "amorphous HfAl₂O₅", "note": "Some have doubts on their state or path.", "PBEsol": 2.77, "HSE06": 3.01, "DD-PBE0": 3.06}, {"member": "amorphous HfO₂", "note": "Some have doubts on their state or path.", "r²SCAN": 3.13, "r²SCAN+rVV10": 3.14, "PBEsol": 2.79, "HSE06": 3.14, "DD-PBE0": 3.15}, {"member": "amorphous HfSiO₄", "r²SCAN": 2.13}, {"member": "amorphous Hf₂Si₂O₅N₂", "note": "Some have doubts on their state or path.", "r²SCAN": 2.99, "r²SCAN+rVV10": 2.99, "HSE06": 3.07, "DD-PBE0": 3.1}, {"member": "amorphous LaAlO₃", "PBEsol": 2.38, "HSE06": 2.58, "DD-PBE0": 2.6}, {"member": "amorphous La₂Hf₂O₇", "r²SCAN": 2.42, "r²SCAN+rVV10": 2.44, "PBEsol": 2.19, "HSE06": 2.37, "DD-PBE0": 2.38}, {"member": "amorphous La₂O₃", "note": "Cell 2 partly crystallised and is left out, though other metals' means in this film may include it.", "r²SCAN": 2.84, "HSE06": 2.73}, {"member": "amorphous La₂Si₂O₇", "PBEsol": 2.54, "HSE06": 2.68, "DD-PBE0": 2.73}, {"member": "amorphous MgAl₂O₄", "note": "Some have doubts on their state or path.", "r²SCAN": 2.6}, {"member": "amorphous MgSiO₃", "PBEsol": 2.54}, {"member": "amorphous Na₂Si₂O₅", "r²SCAN": 2.36, "HSE06": 2.33, "DD-PBE0": 2.34}, {"member": "amorphous Sc₂O₃", "HSE06": 3.0, "DD-PBE0": 2.99}, {"member": "amorphous SiBCN with 8% H", "note": "Some have doubts on their state or path.", "r²SCAN": 3.07, "r²SCAN+rVV10": 3.09, "HSE06": 3.11, "DD-PBE0": 3.11}, {"member": "amorphous SiOCN with 11% H", "r²SCAN": 3.17, "r²SCAN+rVV10": 3.18, "PBEsol": 2.95, "HSE06": 3.0}, {"member": "amorphous SiO₂", "r²SCAN": 1.77, "r²SCAN+rVV10": 1.77, "PBEsol": 1.88, "HSE06": 1.69, "DD-PBE0": 1.7}, {"member": "amorphous SiO₂ of low density", "r²SCAN": 1.79, "r²SCAN+rVV10": 1.81, "PBEsol": 1.88, "HSE06": 1.68}, {"member": "amorphous SiO₂ of ordinary density, built by bond switching", "r²SCAN+rVV10": 1.81, "HSE06": 1.77, "DD-PBE0": 1.75}, {"member": "amorphous SiO₂ with one OH group to six Si", "note": "Some have doubts on their state or path.", "DD-PBE0": 2.61}, {"member": "amorphous SiOₓ with x = 1.5", "PBEsol": 2.36, "DD-PBE0": 2.86}, {"member": "amorphous SiOₓ with x = 1.75", "r²SCAN": 2.58, "r²SCAN+rVV10": 2.54, "PBEsol": 2.08, "DD-PBE0": 2.79}, {"member": "amorphous Si₂N₂O", "note": "Some have doubts on their state or path.", "r²SCAN": 3.13, "r²SCAN+rVV10": 3.15, "HSE06": 3.03}, {"member": "amorphous Si₃N₄", "note": "Some have doubts on their state or path.", "r²SCAN": 3.91, "r²SCAN+rVV10": 3.93, "PBEsol": 3.57, "HSE06": 3.81, "DD-PBE0": 3.81}, {"member": "amorphous Si₄O₅N₂", "note": "r²SCAN's cells give 3.50 and 4.10. Some have doubts on their state or path.", "r²SCAN": 3.8, "r²SCAN+rVV10": 3.81, "PBEsol": 3.84, "HSE06": 3.68, "DD-PBE0": 3.68}, {"member": "amorphous TeO₂", "r²SCAN": 2.04, "DD-PBE0": 2.16}, {"member": "amorphous TiSi₂O₆", "r²SCAN": 1.79, "r²SCAN+rVV10": 1.77, "PBEsol": 1.7, "DD-PBE0": 1.91}, {"member": "amorphous Y₂O₃", "DD-PBE0": 2.94}, {"member": "amorphous Y₂Si₂O₇", "r²SCAN+rVV10": 2.44, "PBEsol": 2.23, "HSE06": 2.33, "DD-PBE0": 2.33}, {"member": "amorphous ZrSiO₄", "PBEsol": 2.1, "HSE06": 1.91, "DD-PBE0": 1.91}, {"member": "amorphous silicon oxycarbide with 9% C and no H", "r²SCAN+rVV10": 2.73, "PBEsol": 2.88, "HSE06": 2.51}, {"member": "amorphous sp²-bonded BN", "note": "Some have doubts on their state or path.", "r²SCAN": 2.86, "r²SCAN+rVV10": 2.86, "HSE06": 2.81, "DD-PBE0": 2.82}, {"member": "borophosphosilicate glass with three B and two P to 14 Si", "r²SCAN+rVV10": 1.75, "PBEsol": 1.72, "DD-PBE0": 1.74}, {"member": "borosilicate glass with four B to 15 Si", "r²SCAN": 1.54, "r²SCAN+rVV10": 1.54, "PBEsol": 1.65, "HSE06": 1.48, "DD-PBE0": 1.45}, {"member": "densified amorphous SiO₂", "r²SCAN+rVV10": 1.7, "PBEsol": 1.68, "HSE06": 1.68, "DD-PBE0": 1.72}, {"member": "fluorosilicate glass (SiOF) with 7% F", "r²SCAN": 1.39, "r²SCAN+rVV10": 1.36, "PBEsol": 1.39, "DD-PBE0": 1.4}, {"member": "hydrogenated amorphous carbon (a-C:H) with 36% H", "r²SCAN": 2.82, "r²SCAN+rVV10": 2.84, "PBEsol": 2.81, "HSE06": 2.81, "DD-PBE0": 2.81}, {"member": "hydrogenated amorphous silicon carbide (SiC:H) with 42% H", "note": "Some have doubts on their state or path.", "r²SCAN": 2.8, "r²SCAN+rVV10": 2.77, "PBEsol": 2.48, "DD-PBE0": 2.73}, {"member": "hydrogenated amorphous silicon carbonitride (SiCN:H) with 21% H", "note": "Some have doubts on their state or path.", "r²SCAN": 3.25, "HSE06": 3.1, "DD-PBE0": 3.11}, {"member": "hydrogenated amorphous silicon carbonitride (SiCN:H) with 39% H", "note": "Some have doubts on their state or path.", "r²SCAN": 2.99, "HSE06": 2.98}, {"member": "hydrogenated amorphous silicon nitride (SiN:H) with 20% H", "r²SCAN+rVV10": 3.4, "PBEsol": 3.25, "HSE06": 3.32, "DD-PBE0": 3.34}, {"member": "hydrogenated amorphous silicon, with 10% H", "note": "Some have doubts on their state or path.", "PBEsol": 1.72}, {"member": "organosilicate glass (SiCOH) with CH₂ as a quarter of its bridges", "note": "Some have doubts on their state or path.", "r²SCAN": 2.19, "DD-PBE0": 2.02}, {"member": "organosilicate glass (SiCOH) with one methyl group to each Si", "note": "Some have doubts on their state or path.", "PBEsol": 1.68}, {"member": "organosilicate glass (SiCOH) with one methyl group to three Si", "note": "Some have doubts on their state or path.", "r²SCAN": 1.9, "PBEsol": 1.68, "HSE06": 1.74, "DD-PBE0": 1.72}, {"member": "organosilicate glass (SiCOH) with two methyl groups to three Si", "r²SCAN+rVV10": 1.77, "PBEsol": 1.51, "HSE06": 1.76}, {"member": "phosphosilicate glass with one P to eight Si", "r²SCAN": 1.97, "r²SCAN+rVV10": 1.98, "PBEsol": 1.98, "HSE06": 1.97}, {"member": "porous organosilicate glass (SiCOH) with two methyl groups to three Si", "note": "Some have doubts on their state or path.", "r²SCAN+rVV10": 2.41, "PBEsol": 2.13, "HSE06": 2.41, "DD-PBE0": 2.38}]}]}